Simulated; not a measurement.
{"subject": "A step of wet etching: the Si–Ge bond of SiH₂(OH)–GeH₃, attacked in water by H₂O₂ with F⁻, as an oxidant, with 3 further water molecules", "context": "The cluster is a free molecule that stands for one site of SiGe, with no lattice to hold it. The etchant is met in buffered HF with H₂O₂. Clusters and etchants are crossed systematically, so this needn't be a workable etch, and one step's rate isn't a film's etch rate.", "cluster_smiles": "O[SiH2:1][GeH3:2]", "etchant_smiles": "[OH:3][OH:4].[F-]", "numbered_atoms": "1 is the centre, 2 leaves it, and 3 or an atom like it attacks, and parts from 4. Protons on N, O, S and halogens are free to move, so the names are of the starting forms.", "total_charge": -1, "method": {"search": "A learned potential (OrbMol-v2), with a correction for the solvent that we fitted to DFT, searched at random for the complexes, intermediates and saddles, with protons passing directly or by way of the other molecules. It kept only paths on which the named etchant breaks the named bond, though a water may bind the centre too, and which leave the cluster's other bonds whole. So an attack by another of the molecules, on another bond or on a capping group may be faster. Most of that search ran on a quicker network that we taught to copy the potential, which then refined the lowest. All structures are closed shells, so no path by way of radicals, or of the solid's own electrons and holes, was searched.", "structures_and_vibrations": "B3LYP-D4 in PySCF, in a C-PCM continuum of water with SMD's radii (but at least 2 Å for metals), then converged the lowest candidates, followed each saddle downhill to both its ends by relaxations in short steps, and gave the vibrations, by differences of its forces. Its basis is def2-SVP on H to F, and def2-TZVP on heavier atoms without the main groups' f functions, with diffuse functions on N, chalcogens and halogens. Every structure, vibration and energy here is from DFT or beyond. ", "energies": "Final energies are single points by PySCF, in the def2-TZVPD basis with density fitting, in SMD's continuum of water at 25 °C, with SMD18's radii for Br and I and at least 2 Å for each metal. Elements past Kr have def2's scalar-relativistic core potentials, and there is no other relativity, no spin–orbit coupling and no counterpoise correction. The second continuum is C-PCM, with 1.2 times the van der Waals radii (1.32 Å for H, and at least 2.4 Å for metals) and no surface tensions. The values in a vacuum are on the same structures. There most ions with two or more negative charges don't bind their last electrons, which only the basis holds in. CCSD(T) is a composite estimate of its basis limit in a vacuum, with ωB97M-V's solvation energy added: Hartree–Fock in quadruple zeta, MP2's correlation extrapolated from triple and quadruple zeta (both by PySCF), and Psi4's DLPNO-CCSD(T) less its local MP2 in triple zeta, with its normal cut-offs, but for a tight one on pairs and looser ones on triples. The bases are jun-cc-pV(n+d)Z for H, B to F and Al to Cl, cc-pwCVnZ for the d block, and aug-cc-pwCVnZ less its highest diffuse shell for the heavier p block, with core potentials from Cu on. The d block's outer cores and the heavier p block's d shells are correlated, and other cores are frozen. On 14 small reactions of ours, the local approximation was 0.014 eV (0.6% of their mean size) from canonical CCSD(T) on average, and at most 0.04 eV (3%), and bound every complex a little too weakly.", "charges_and_bond_orders": "Charges, Wiberg's bond orders (both in intrinsic atomic orbitals) and frontier levels are ωB97M-V's in SMD. Atoms are numbered by their lines in that point's own structure, and angles are in degrees.", "free_energies": "A free energy adds to each method's energy the zero-point and thermal terms of a rigid rotor and harmonic oscillator, with Grimme's free-rotor entropy for soft modes, at 1 mol/L. Each state is the lowest arrangement that was found for it, with no symmetry number or entropy of conformers, so values are for one bond. Changes of conformer and of hydrogen bonds, the moves of protons away from an intermediate's centre or within the reactants' and products' complexes, and a metal's uptake of water are all taken to be fast.", "barriers_and_rates": "The barrier is the largest rise in free energy along the path, from the separate reactants, their complex, or any intermediate that is reached before that rise's top. B3LYP-D4, with estimated thermal terms, judges which minima off the path are so reached. But where such a minimum seemed deep enough to raise the barrier, and its way in lay within about 30 kJ/mol of that top, ωB97M-V at 25 °C settles it for all methods. Every method's barrier is along the path that is lowest by ωB97M-V, which needn't be its own lowest. Rates are Eyring's, with no tunnelling or recrossing. The continuum is that of pure water at 25 °C at every temperature, which is a rough stand-in for a hot or concentrated bath, and its own entropy is counted in the energy. Bringing molecules together costs a gas's entropy here, so a barrier from the separate reactants probably grows too fast with temperature, by roughly 15 kJ/mol in 100 K, and these rates give no reliable activation energy."}, "known_errors": "These calculations missed their check against measurements, in every method. On 31 measured rates of molecules in water, ωB97M-V's barriers are 13 kJ/mol (17%) off on average, which is over a hundredfold in rate. It orders 49 of 53 clearly different pairs of molecules' rates rightly, but its differences are about as far off as the measured ones are large. Against 19 etch rates of Si, Ge and their compounds, each taken as one site's barrier, it's 27 kJ/mol (30%) off, and orders only 16 of 21 clear pairs rightly, so it doesn't predict selectivities. Its 22 activation energies are 30 kJ/mol (51%) too low on average. No molecule tested an oxidation, fluoride's attack on Si, or any bond of Si or Ge but Si–O, and nothing tested HfO₂, ZrO₂, a low-k film or any III–V compound but AlN. For bonds of Ge, ωB97M-V rightly makes SiGe slower than Si in TMAH, but with a barrier 40 kJ/mol (46%) too high. That of Ge in H₂O₂ is 57 (83%) too high, which wrongly makes it slower than Si there, though it really etches far faster. In our oxidations by peroxides, ωB97M-V is on average 14 kJ/mol (about 12% of the barrier) above CCSD(T) at 100 highest saddles whose O–O is over 1.7 Å, by up to 49, but on average level with it at 292 shorter ones. So a barrier with a long O–O is probably too high, and its choice between two mechanisms with unlike O–O lengths is unreliable. The products' complex is the lowest oxidised form that was found, which may lie further steps beyond the last saddle. In our own tests, three new searches in place of the one, with an earlier and less thorough way of following them up, moved 102 barriers by 4 kJ/mol (6%) on average, 13 of them by over 10, and by at most 26. Converging and vibrating the structures again in a triple-zeta basis on every atom moved 21 smaller cases' barriers by 1.2 kJ/mol (1.4%) on average, and by at most 4. The forces leave out the grid's response. Adding it, on a finer grid, moved 34 structures' free energies by 0.3 kJ/mol on average (0.4% of a typical barrier), and by at most 3.", "separate_reactants": {"about": "The zero of every level is the cluster alone at 1 mol/L, and the etchant together with its waters at 1 mol/L, each in the continuum. That leaves out the coming together of F⁻ and H₂O₂ from a dilute bath, whose free energy is −6 kJ/mol by ωB97M-V at 1 mol/L, from three waters round each. The etchant's waters are arranged as in a further search, for forms with fewer hydrogen bonds, whose softer vibrations lower the free energy. ", "cluster": {"centre": "Si2", "centre's_charge": 0.92, "centre's_neighbours": [{"atoms": "Si2–Ge3", "group": "GeH₃, which leaves", "length_ang": 2.392, "bond_order": 0.96, "charge": 0.18}, {"atoms": "Si2–O1", "group": "OH", "length_ang": 1.669, "bond_order": 0.75, "charge": -0.91, "hydrogen_bonds_accepted": 0, "angle_from_the_leaving_atom": 112}, {"atoms": "Si2–H5", "group": "H", "length_ang": 1.482, "bond_order": 0.93, "charge": -0.16, "angle_from_the_leaving_atom": 111}, {"atoms": "Si2–H6", "group": "H", "length_ang": 1.488, "bond_order": 0.9, "charge": -0.18, "angle_from_the_leaving_atom": 110}], "highest_filled_eV": -9.682, "lowest_empty_eV": 0.951}, "etchant_with_its_waters": {"molecules": "H₂O₂ + F⁻ + 3 H₂O", "highest_filled_eV": -10.671, "imaginary_modes_counted_as_real_per_cm": ["10i"]}}, "mechanism": "oxidation in several steps", "lowest_path_found": [{"point": "the reactants' complex", "molecules": "GeSiH₆O + H₂O₂ + F⁻ + 3 H₂O", "free_energy_at_25_C_kJ_per_mol": {"ωB97M-V": 24.9, "PBE0-D3(BJ)": 21.2, "r²SCAN-D4": 17.0, "LC-ωPBE-D3(BJ)": 28.7, "ωB97M-V in C-PCM": 27.1}, "energy_without_thermal_terms_by_ωB97M-V_kJ_per_mol": -54.5, "centre": "Si2", "centre's_charge": 0.9, "centre's_neighbours": [{"atoms": "Si2–Ge3", "group": "GeH₃, which leaves", "length_ang": 2.394, "bond_order": 0.95, "charge": 0.16}, {"atoms": "Si2–O1", "group": "OH", "length_ang": 1.66, "bond_order": 0.76, "charge": -0.9, "hydrogen_bonds_accepted": 1, "angle_from_the_leaving_atom": 113}, {"atoms": "Si2–H11", "group": "H", "length_ang": 1.484, "bond_order": 0.93, "charge": -0.16, "angle_from_the_leaving_atom": 110}, {"atoms": "Si2–H12", "group": "H", "length_ang": 1.488, "bond_order": 0.91, "charge": -0.17, "angle_from_the_leaving_atom": 109}]}, {"point": "saddle 1", "what": "Between the two ends of its descents, Si2–O5 forms and H17 moves from O5 to F6.", "unstable_mode_per_cm": "73i", "that_mode_mostly_changes": ["O5–H17", "Si2–O5", "F6–H17"], "free_energy_at_25_C_kJ_per_mol": {"ωB97M-V": 63.7, "PBE0-D3(BJ)": 63.9, "r²SCAN-D4": 54.5, "LC-ωPBE-D3(BJ)": 71.1, "ωB97M-V in C-PCM": 56.2}, "energy_without_thermal_terms_by_ωB97M-V_kJ_per_mol": -6.8, "centre": "Si2", "centre's_charge": 0.91, "centre's_neighbours": [{"atoms": "Si2–Ge3", "group": "GeH₃, which leaves", "length_ang": 2.407, "bond_order": 0.91, "charge": 0.13}, {"atoms": "Si2–O1", "group": "OH", "length_ang": 1.741, "bond_order": 0.6, "charge": -0.96, "hydrogen_bonds_accepted": 0, "angle_from_the_leaving_atom": 97}, {"atoms": "Si2–O5", "group": "O(O)", "length_ang": 2.117, "bond_order": 0.29, "charge": -0.45, "hydrogen_bonds_accepted": 2, "angle_from_the_leaving_atom": 84}, {"atoms": "Si2–H11", "group": "H", "length_ang": 1.485, "bond_order": 0.89, "charge": -0.2, "angle_from_the_leaving_atom": 117}, {"atoms": "Si2–H12", "group": "H", "length_ang": 1.481, "bond_order": 0.91, "charge": -0.18, "angle_from_the_leaving_atom": 120}], "other_changing_bonds": [{"atoms": "O5–H17", "length_ang": 1.279, "bond_order": 0.36}, {"atoms": "F6–H17", "length_ang": 1.088, "bond_order": 0.46}]}, {"point": "intermediate 1", "what": "an adduct", "molecules": "GeSiH₇O₃⁻ + HF + 3 H₂O", "free_energy_at_25_C_kJ_per_mol": {"ωB97M-V": 58.1, "PBE0-D3(BJ)": 54.3, "r²SCAN-D4": 49.5, "LC-ωPBE-D3(BJ)": 63.8, "ωB97M-V in C-PCM": 44.6}, "energy_without_thermal_terms_by_ωB97M-V_kJ_per_mol": -13.4, "centre": "Si2", "centre's_charge": 0.92, "centre's_neighbours": [{"atoms": "Si2–Ge3", "group": "GeH₃, which leaves", "length_ang": 2.413, "bond_order": 0.9, "charge": 0.14}, {"atoms": "Si2–O1", "group": "OH", "length_ang": 1.872, "bond_order": 0.44, "charge": -0.84, "hydrogen_bonds_accepted": 1, "angle_from_the_leaving_atom": 89}, {"atoms": "Si2–O5", "group": "O(O)", "length_ang": 1.837, "bond_order": 0.48, "charge": -0.55, "hydrogen_bonds_accepted": 1, "angle_from_the_leaving_atom": 87}, {"atoms": "Si2–H11", "group": "H", "length_ang": 1.49, "bond_order": 0.89, "charge": -0.21, "angle_from_the_leaving_atom": 121}, {"atoms": "Si2–H12", "group": "H", "length_ang": 1.487, "bond_order": 0.9, "charge": -0.2, "angle_from_the_leaving_atom": 122}]}, {"point": "saddle 2", "what": "Between the two ends of its descents, H17 moves from F6 to O8 and H20 moves from O8 to O1.", "unstable_mode_per_cm": "766i", "that_mode_mostly_changes": ["O1–H20", "O8–H20"], "free_energy_at_25_C_kJ_per_mol": {"ωB97M-V": 68.7, "PBE0-D3(BJ)": 61.3, "r²SCAN-D4": 52.5, "LC-ωPBE-D3(BJ)": 69.3, "ωB97M-V in C-PCM": 63.5}, "energy_without_thermal_terms_by_ωB97M-V_kJ_per_mol": 5.4, "centre": "Si2", "centre's_charge": 0.9, "centre's_neighbours": [{"atoms": "Si2–Ge3", "group": "GeH₃, which leaves", "length_ang": 2.413, "bond_order": 0.91, "charge": 0.14}, {"atoms": "Si2–O1", "group": "OH", "length_ang": 1.896, "bond_order": 0.42, "charge": -0.81, "hydrogen_bonds_accepted": 1, "angle_from_the_leaving_atom": 91}, {"atoms": "Si2–O5", "group": "O(O)", "length_ang": 1.837, "bond_order": 0.48, "charge": -0.55, "hydrogen_bonds_accepted": 1, "angle_from_the_leaving_atom": 86}, {"atoms": "Si2–H11", "group": "H", "length_ang": 1.485, "bond_order": 0.9, "charge": -0.19, "angle_from_the_leaving_atom": 122}, {"atoms": "Si2–H12", "group": "H", "length_ang": 1.486, "bond_order": 0.9, "charge": -0.19, "angle_from_the_leaving_atom": 120}], "other_changing_bonds": [{"atoms": "O1–H20", "length_ang": 1.244, "bond_order": 0.39}, {"atoms": "F6–H17", "length_ang": 1.258, "bond_order": 0.31}, {"atoms": "O8–H17", "length_ang": 1.112, "bond_order": 0.53}, {"atoms": "O8–H20", "length_ang": 1.176, "bond_order": 0.45}]}, {"point": "intermediate 2", "what": "an adduct", "molecules": "GeSiH₈O₃ + F⁻ + 3 H₂O", "free_energy_at_25_C_kJ_per_mol": {"ωB97M-V": 56.5, "PBE0-D3(BJ)": 56.2, "r²SCAN-D4": 51.7, "LC-ωPBE-D3(BJ)": 62.0, "ωB97M-V in C-PCM": 50.4}, "energy_without_thermal_terms_by_ωB97M-V_kJ_per_mol": -18.4, "centre": "Si2", "centre's_charge": 0.88, "centre's_neighbours": [{"atoms": "Si2–Ge3", "group": "GeH₃, which leaves", "length_ang": 2.391, "bond_order": 0.95, "charge": 0.17}, {"atoms": "Si2–O1", "group": "OH₂", "length_ang": 2.119, "bond_order": 0.29, "charge": -0.75, "hydrogen_bonds_accepted": 0, "angle_from_the_leaving_atom": 84}, {"atoms": "Si2–O5", "group": "O(O)", "length_ang": 1.777, "bond_order": 0.55, "charge": -0.58, "hydrogen_bonds_accepted": 0, "angle_from_the_leaving_atom": 100}, {"atoms": "Si2–H11", "group": "H", "length_ang": 1.481, "bond_order": 0.91, "charge": -0.18, "angle_from_the_leaving_atom": 118}, {"atoms": "Si2–H12", "group": "H", "length_ang": 1.484, "bond_order": 0.89, "charge": -0.18, "angle_from_the_leaving_atom": 120}]}, {"point": "saddle 3", "what": "Between the two ends of its descents, Ge3–O5 forms, Si2–Ge3 breaks, O4–O5 breaks and H10 moves from O1 to O4.", "unstable_mode_per_cm": "463i", "that_mode_mostly_changes": ["O4–O5", "Ge3–O5"], "free_energy_at_25_C_kJ_per_mol": {"ωB97M-V": 85.0, "PBE0-D3(BJ)": 66.9, "r²SCAN-D4": 32.9, "LC-ωPBE-D3(BJ)": 111.5, "ωB97M-V in C-PCM": 69.9}, "energy_without_thermal_terms_by_ωB97M-V_kJ_per_mol": 14.7, "centre": "Si2", "centre's_charge": 1.09, "centre's_neighbours": [{"atoms": "Si2–Ge3", "group": "GeH₃, which leaves", "length_ang": 2.567, "bond_order": 0.62, "charge": 0.09}, {"atoms": "Si2–O1", "group": "OH", "length_ang": 1.769, "bond_order": 0.53, "charge": -0.83, "hydrogen_bonds_accepted": 1, "angle_from_the_leaving_atom": 167}, {"atoms": "Si2–O5", "group": "O(O)", "length_ang": 1.714, "bond_order": 0.65, "charge": -0.58, "hydrogen_bonds_accepted": 1, "angle_from_the_leaving_atom": 73}, {"atoms": "Si2–H11", "group": "H", "length_ang": 1.492, "bond_order": 0.85, "charge": -0.22, "angle_from_the_leaving_atom": 90}, {"atoms": "Si2–H12", "group": "H", "length_ang": 1.488, "bond_order": 0.86, "charge": -0.21, "angle_from_the_leaving_atom": 91}], "other_changing_bonds": [{"atoms": "Ge3–O5", "length_ang": 2.647, "bond_order": 0.15}, {"atoms": "O4–O5", "length_ang": 1.644, "bond_order": 0.8}]}, {"point": "the products' complex", "molecules": "GeSiH₆O₂ + F⁻ + 4 H₂O", "free_energy_at_25_C_kJ_per_mol": {"ωB97M-V": -430.6, "PBE0-D3(BJ)": -413.8, "r²SCAN-D4": -428.8, "LC-ωPBE-D3(BJ)": -419.4, "ωB97M-V in C-PCM": -433.7}, "energy_without_thermal_terms_by_ωB97M-V_kJ_per_mol": -516.9, "centre": "Si2", "centre's_charge": 1.35, "centre's_neighbours": [{"atoms": "Si2–Ge3", "group": "GeH₃(O), which leaves", "length_ang": 3.185, "bond_order": 0, "charge": 0.82}, {"atoms": "Si2–O1", "group": "OH", "length_ang": 1.64, "bond_order": 0.79, "charge": -0.93, "hydrogen_bonds_accepted": 1}, {"atoms": "Si2–O5", "group": "O(Ge)", "length_ang": 1.645, "bond_order": 0.75, "charge": -0.97, "hydrogen_bonds_accepted": 1}, {"atoms": "Si2–H11", "group": "H", "length_ang": 1.481, "bond_order": 0.87, "charge": -0.2}, {"atoms": "Si2–H12", "group": "H", "length_ang": 1.481, "bond_order": 0.88, "charge": -0.2}]}], "barrier": {"at_25_C_kJ_per_mol": {"ωB97M-V": 85.0, "PBE0-D3(BJ)": 66.9, "r²SCAN-D4": 54.5, "LC-ωPBE-D3(BJ)": 111.5, "ωB97M-V in C-PCM": 69.9}, "range_over_the_methods_kJ_per_mol": 57.0, "that_range_as_percent_of_ωB97M-V's_barrier": 67, "by_ωB97M-V_it_runs": "from the separate reactants to saddle 3", "its_parts_by_ωB97M-V_kJ_per_mol": {"energy_in_a_vacuum": -73.2, "the_continuum": 87.9, "zero_point_energy": 5.0, "thermal_enthalpy": -7.2, "minus_T_times_entropy": 72.5}, "the_same_rise_by_the_structures'_B3LYP-D4_kJ_per_mol": 71.4}, "rates": [{"celsius": 25, "barrier_by_ωB97M-V_kJ_per_mol": 85.0, "log10_of_the_rate_per_second_with_1_mol_per_L_of_etchant_with_its_parts_together": {"ωB97M-V": -2.1, "PBE0-D3(BJ)": 1.1, "r²SCAN-D4": 3.2, "LC-ωPBE-D3(BJ)": -6.7, "ωB97M-V in C-PCM": 0.5}}, {"celsius": 80, "barrier_by_ωB97M-V_kJ_per_mol": 97.7, "log10_of_the_rate_per_second_with_1_mol_per_L_of_etchant_with_its_parts_together": {"ωB97M-V": -1.6, "PBE0-D3(BJ)": 1.1, "r²SCAN-D4": 3.0, "LC-ωPBE-D3(BJ)": -5.5, "ωB97M-V in C-PCM": 0.7}}], "another_path": {"mechanism": "oxidation in several steps", "points": ["the reactants' complex", {"point": "saddle 4", "what": "Between the two ends of its descents, Si2–F6 forms.", "unstable_mode_per_cm": "123i", "that_mode_mostly_changes": ["Si2–F6"], "free_energy_at_25_C_kJ_per_mol": {"ωB97M-V": 47.5, "PBE0-D3(BJ)": 48.9, "r²SCAN-D4": 44.6, "LC-ωPBE-D3(BJ)": 53.8, "ωB97M-V in C-PCM": 44.9}, "energy_without_thermal_terms_by_ωB97M-V_kJ_per_mol": -29.9, "centre": "Si2", "centre's_charge": 0.93, "centre's_neighbours": [{"atoms": "Si2–Ge3", "group": "GeH₃, which leaves", "length_ang": 2.392, "bond_order": 0.94, "charge": 0.16}, {"atoms": "Si2–O1", "group": "OH", "length_ang": 1.692, "bond_order": 0.7, "charge": -0.87, "hydrogen_bonds_accepted": 1, "angle_from_the_leaving_atom": 121}, {"atoms": "Si2–F6", "group": "F", "length_ang": 2.177, "bond_order": 0.19, "charge": -0.67, "hydrogen_bonds_accepted": 2, "angle_from_the_leaving_atom": 86}, {"atoms": "Si2–H11", "group": "H", "length_ang": 1.514, "bond_order": 0.84, "charge": -0.24, "angle_from_the_leaving_atom": 98}, {"atoms": "Si2–H12", "group": "H", "length_ang": 1.483, "bond_order": 0.9, "charge": -0.18, "angle_from_the_leaving_atom": 116}]}, {"point": "intermediate 3", "what": "an adduct", "molecules": "GeSiH₆OF⁻ + H₂O₂ + 3 H₂O", "free_energy_at_25_C_kJ_per_mol": {"ωB97M-V": 34.5, "PBE0-D3(BJ)": 38.2, "r²SCAN-D4": 35.2, "LC-ωPBE-D3(BJ)": 40.8, "ωB97M-V in C-PCM": 31.4}, "energy_without_thermal_terms_by_ωB97M-V_kJ_per_mol": -42.5, "centre": "Si2", "centre's_charge": 0.93, "centre's_neighbours": [{"atoms": "Si2–Ge3", "group": "GeH₃, which leaves", "length_ang": 2.403, "bond_order": 0.93, "charge": 0.14}, {"atoms": "Si2–O1", "group": "OH", "length_ang": 1.783, "bond_order": 0.55, "charge": -0.9, "hydrogen_bonds_accepted": 1, "angle_from_the_leaving_atom": 98}, {"atoms": "Si2–F6", "group": "F", "length_ang": 1.946, "bond_order": 0.31, "charge": -0.63, "hydrogen_bonds_accepted": 2, "angle_from_the_leaving_atom": 85}, {"atoms": "Si2–H11", "group": "H", "length_ang": 1.479, "bond_order": 0.91, "charge": -0.18, "angle_from_the_leaving_atom": 122}, {"atoms": "Si2–H12", "group": "H", "length_ang": 1.486, "bond_order": 0.9, "charge": -0.19, "angle_from_the_leaving_atom": 116}]}, {"point": "saddle 5", "what": "Between the two ends of its descents, Ge3–O5 forms, Si2–Ge3 breaks, O4–O5 breaks and H21 moves from O8 to O4.", "unstable_mode_per_cm": "542i", "that_mode_mostly_changes": ["O4–O5", "Ge3–O5"], "free_energy_at_25_C_kJ_per_mol": {"ωB97M-V": 86.9, "PBE0-D3(BJ)": 81.4, "r²SCAN-D4": 46.8, "LC-ωPBE-D3(BJ)": 129.3, "ωB97M-V in C-PCM": 71.6}, "energy_without_thermal_terms_by_ωB97M-V_kJ_per_mol": 24.8, "centre": "Si2", "centre's_charge": 1.41, "centre's_neighbours": [{"atoms": "Si2–Ge3", "group": "GeH₃, which leaves", "length_ang": 3.404, "bond_order": 0.14, "charge": -0.3}, {"atoms": "Si2–O1", "group": "OH", "length_ang": 1.639, "bond_order": 0.76, "charge": -0.91, "hydrogen_bonds_accepted": 1, "angle_from_the_leaving_atom": 85}, {"atoms": "Si2–F6", "group": "F", "length_ang": 1.637, "bond_order": 0.59, "charge": -0.61, "hydrogen_bonds_accepted": 0, "angle_from_the_leaving_atom": 171}, {"atoms": "Si2–H11", "group": "H", "length_ang": 1.474, "bond_order": 0.86, "charge": -0.21, "angle_from_the_leaving_atom": 76}, {"atoms": "Si2–H12", "group": "H", "length_ang": 1.474, "bond_order": 0.87, "charge": -0.2, "angle_from_the_leaving_atom": 68}], "other_changing_bonds": [{"atoms": "Ge3–O5", "length_ang": 2.698, "bond_order": 0.16}, {"atoms": "O4–O5", "length_ang": 1.631, "bond_order": 0.85}]}, "the products' complex"], "barrier_at_25_C_kJ_per_mol": {"ωB97M-V": 86.9, "PBE0-D3(BJ)": 81.4, "r²SCAN-D4": 46.8, "LC-ωPBE-D3(BJ)": 129.3, "ωB97M-V in C-PCM": 71.6}}, "net_reaction": {"about": "That bond's reaction with the neutral reagent, between separate molecules in the continuum with no explicit water, each at 1 mol/L but for water, which is pure. The path's own products may differ from these, as by taking up water. Against eight measured equilibria, ωB97M-V's net reactions are 28 kJ/mol (109%) too favourable for the four in which HF replaces a borate's OH, and 6 (47%) off on average for the rest.", "smiles": "OO + O[SiH2][GeH3] >> O + O[SiH2][O][GeH3]", "free_energy_at_25_C_kJ_per_mol": {"ωB97M-V": -461.5, "PBE0-D3(BJ)": -439.8, "r²SCAN-D4": -451.2, "LC-ωPBE-D3(BJ)": -454.2, "CCSD(T)": -468.3, "ωB97M-V in C-PCM": -458.6}, "energy_without_thermal_terms_by_ωB97M-V_kJ_per_mol": -477.4}, "other_saddles_or_held_points": {"about": "These are the structures' own B3LYP-D4 energies, with no thermal terms, above the reactants' complex. None is on the paths above.", "list": [{"between": ["intermediate 1", "an intermediate with the bond broken and a new group on the centre"], "is_a_saddle": false, "energy_kJ_per_mol": 67.9, "changing_bonds_ang": ["Si–Ge 3.32"]}, {"between": ["the reactants' complex", "the products' complex"], "is_a_saddle": true, "energy_kJ_per_mol": 75.2, "changing_bonds_ang": ["Si–Ge 2.59", "Ge–O 2.70", "O–O 1.64", "O–H 1.46", "F–H 0.99"]}]}, "starts_in_the_search": 8165, "series": ["Si–GeH₃, with H or OH on the centre, in which what changes is the number of OH groups on the centre", "MH₂(OH)–M′H₃, in which what changes is the elements M and M′", "SiH₂(OH)–GeH₃ with each etchant"], "structures_ang": {"the separate cluster": ["O 0.333 -1.542 1.382", "Si -0.451 -0.952 0.032", "Ge 0.114 1.328 -0.421", "H 1.301 -1.498 1.406", "H -1.893 -1.094 0.346", "H -0.136 -1.789 -1.157", "H 1.632 1.480 -0.653", "H -0.284 2.247 0.753", "H -0.616 1.819 -1.689"], "the reactants' complex": ["O 0.249 0.760 1.407", "Si 1.732 1.191 0.799", "Ge 1.946 0.762 -1.547", "O -2.104 1.777 0.576", "O -1.866 1.787 -0.848", "F -0.603 -1.588 0.982", "O 1.720 -2.737 0.442", "O -1.486 -0.826 -1.377", "O -3.087 -0.733 1.632", "H -0.062 -0.193 1.272", "H 1.870 2.646 1.057", "H 2.819 0.479 1.525", "H 1.635 -0.711 -1.894", "H 3.393 1.054 -2.005", "H 0.998 1.648 -2.381", "H -1.210 1.535 0.944", "H -1.756 0.817 -1.070", "H 0.841 -2.329 0.643", "H 2.022 -2.271 -0.352", "H -1.127 -1.172 -0.518", "H -0.751 -0.904 -2.004", "H -2.964 0.160 1.253", "H -2.212 -1.152 1.465"], "saddle 1": ["O -0.833 3.044 -1.710", "Si -0.645 1.542 -0.850", "Ge 0.525 0.354 -2.587", "O -1.065 -0.168 1.509", "O -0.497 -0.302 0.179", "F -1.669 -2.119 -0.783", "O 1.213 0.414 2.890", "O -1.817 -2.869 1.925", "O 2.102 -0.992 0.708", "H -0.007 3.502 -1.926", "H 0.151 2.017 0.310", "H -2.098 1.333 -0.660", "H 1.775 1.169 -3.007", "H -0.352 0.253 -3.860", "H 1.020 -1.078 -2.278", "H -0.274 0.098 2.053", "H -1.135 -1.278 -0.345", "H 1.430 1.357 2.835", "H 1.750 -0.015 2.181", "H -1.884 -2.956 0.955", "H -1.546 -1.931 2.011", "H 2.676 -0.571 0.051", "H 1.180 -0.802 0.400"], "intermediate 1": ["O 1.555 2.565 0.852", "Si 1.014 0.775 0.761", "Ge -0.946 1.345 2.047", "O 1.357 -1.860 0.142", "O 0.425 -0.964 0.818", "F 3.813 3.115 0.332", "O -2.006 -1.960 0.278", "O -2.064 -1.710 -2.416", "O 0.666 -1.667 -2.487", "H 2.814 2.875 0.553", "H 0.983 0.809 -0.729", "H 2.306 0.422 1.405", "H -1.684 2.549 1.404", "H -2.015 0.246 2.257", "H -0.541 1.825 3.465", "H 1.091 -1.781 -0.815", "H -2.136 -1.819 -1.431", "H -2.643 -1.418 0.767", "H -1.119 -1.563 0.500", "H 0.967 3.191 0.400", "H -2.438 -2.522 -2.791", "H 0.923 -0.780 -2.779", "H -0.324 -1.673 -2.531"], "saddle 2": ["O 1.603 1.582 -0.934", "Si 0.317 0.291 -1.458", "Ge 1.461 -1.417 -0.195", "O -2.015 -0.439 -2.656", "O -0.931 -0.998 -1.855", "F -0.263 1.510 2.532", "O -2.561 0.425 1.740", "O 1.751 2.091 1.428", "O -2.173 -1.998 0.347", "H 2.497 1.437 -1.282", "H -0.702 1.171 -0.830", "H 0.662 0.525 -2.884", "H 2.989 -1.339 -0.443", "H 1.268 -1.202 1.325", "H 1.037 -2.876 -0.487", "H -2.611 -0.060 -1.983", "H 0.807 1.804 1.942", "H -2.374 -0.422 1.282", "H -1.680 0.793 1.995", "H 1.697 1.837 0.281", "H 2.459 1.549 1.810", "H -1.702 -1.694 -0.470", "H -1.535 -2.572 0.797"], "intermediate 2": ["O 0.499 0.905 -0.446", "Si -1.019 -0.414 -1.115", "Ge 0.657 -1.204 -2.628", "O -2.751 -1.340 -2.891", "O -2.342 -1.534 -1.508", "F 0.931 1.076 3.142", "O -1.012 -0.674 3.283", "O -0.322 2.586 1.478", "O 2.216 -0.190 1.306", "H 1.206 0.457 0.099", "H -1.706 0.854 -1.448", "H -1.042 -0.909 0.284", "H 1.039 -0.130 -3.672", "H 1.957 -1.573 -1.877", "H 0.207 -2.462 -3.409", "H -2.380 -2.127 -3.330", "H 0.176 2.067 2.179", "H -1.195 -0.890 2.356", "H -0.271 -0.011 3.240", "H 0.147 1.606 0.171", "H 0.094 3.461 1.458", "H 1.789 0.302 2.071", "H 3.123 0.144 1.255"], "saddle 3": ["O 0.613 -2.219 0.375", "Si 1.518 -0.704 0.254", "Ge 2.411 1.644 -0.275", "O -0.334 -1.264 -1.821", "O 0.706 -0.177 -1.161", "F -0.834 -2.580 2.211", "O -2.280 -0.288 1.930", "O -2.606 -0.042 -0.818", "O -0.954 2.027 -1.723", "H 0.088 -2.320 -0.456", "H 1.226 -0.276 1.652", "H 2.879 -1.289 0.116", "H 3.062 1.934 -1.660", "H 1.459 2.852 -0.027", "H 3.573 1.854 0.753", "H -1.186 -0.873 -1.489", "H -2.222 0.830 -1.049", "H -1.770 -1.112 2.095", "H -1.704 0.424 2.248", "H -0.171 -2.430 1.384", "H -2.501 -0.114 0.161", "H -0.699 2.778 -1.165", "H -0.275 1.343 -1.535"], "the products' complex": ["O 0.885 -1.499 0.935", "Si 1.053 -0.032 1.649", "Ge 2.145 1.986 -0.560", "O 1.472 -1.415 -1.893", "O 0.939 1.214 0.582", "F -1.425 -2.237 0.302", "O -1.291 -0.935 -2.008", "O -1.656 1.464 -0.524", "O -2.929 -0.316 1.197", "H 1.484 -1.499 -0.919", "H -0.018 0.176 2.651", "H 2.399 -0.023 2.269", "H 3.411 1.119 -0.519", "H 1.454 1.989 -1.927", "H 2.375 3.399 -0.007", "H 0.527 -1.203 -2.069", "H -0.750 1.468 -0.148", "H -1.391 -1.495 -1.196", "H -1.415 -0.026 -1.656", "H -0.055 -1.818 0.694", "H -2.171 0.925 0.122", "H -2.369 -1.090 0.908", "H -2.675 -0.150 2.117"], "saddle 4": ["O 0.197 -1.841 -1.071", "Si -1.037 -0.738 -1.425", "Ge -0.777 1.588 -0.930", "O 2.754 -1.236 -1.683", "O 3.343 -1.439 -0.380", "F -1.367 -0.993 0.712", "O 2.540 0.782 0.885", "O 0.432 -0.073 2.359", "O -3.534 0.325 1.442", "H 0.200 -2.083 -0.131", "H -0.729 -0.669 -2.905", "H -2.429 -1.250 -1.452", "H -1.657 2.409 -1.909", "H -1.136 2.057 0.496", "H 0.679 2.048 -1.199", "H 1.805 -1.490 -1.528", "H 3.084 -0.603 0.106", "H 1.748 0.508 1.419", "H 2.186 1.382 0.209", "H 0.016 0.658 2.839", "H -0.274 -0.411 1.742", "H -2.725 -0.177 1.170", "H -3.319 1.246 1.236"], "intermediate 3": ["O -0.060 -1.317 -2.254", "Si -0.815 -0.967 -0.677", "Ge -0.624 1.427 -0.758", "O 2.480 -0.535 -2.251", "O 3.017 -1.340 -1.177", "F -1.520 -0.685 1.115", "O 2.624 0.279 0.949", "O 0.619 -0.446 2.689", "O -3.744 0.763 1.489", "H -0.518 -0.943 -3.022", "H 0.190 -1.804 0.014", "H -2.153 -1.532 -0.994", "H -2.014 2.114 -0.687", "H 0.184 2.020 0.422", "H 0.046 1.956 -2.053", "H 1.524 -0.839 -2.297", "H 2.864 -0.763 -0.377", "H 1.896 0.012 1.566", "H 2.328 1.129 0.588", "H 0.462 0.266 3.327", "H -0.217 -0.514 2.167", "H -2.930 0.223 1.357", "H -3.638 1.497 0.865"], "saddle 5": ["O 1.635 0.562 0.023", "Si 2.327 -0.922 0.087", "Ge 0.095 -1.755 -2.345", "O -1.112 2.141 -0.912", "O -0.564 0.678 -1.382", "F 3.550 -0.680 1.148", "O -2.253 -0.579 0.287", "O 0.774 1.829 2.317", "O -1.683 0.663 2.646", "H 0.809 0.630 -0.551", "H 1.494 -1.962 0.716", "H 2.996 -1.341 -1.158", "H -1.361 -2.199 -2.807", "H 0.658 -1.391 -3.787", "H 0.726 -3.220 -2.249", "H -1.564 2.389 -1.735", "H -1.179 0.130 -0.808", "H -1.994 -1.508 0.388", "H -2.055 -0.157 1.163", "H 1.130 1.423 1.491", "H 0.713 2.776 2.124", "H -2.329 1.367 2.804", "H -0.814 1.129 2.539"]}, "run_times": ["search by a learned potential (OrbMol-v2) plus a model of solvation, 4 runs (14 to 23 atoms): 145 to 1,906 s each on 16 vCPUs (AMD EPYC, Intel Xeon).", "convergence of saddles, with the descents to their ends, by B3LYP-D4 in C-PCM water, in PySCF, 7 runs (23 atoms): 249 to 1,255 s each on 8 vCPUs (AMD EPYC, Intel Xeon).", "relaxation of the lowest candidates by B3LYP-D4 in C-PCM water, in PySCF, 5 runs (23 atoms): 260 to 432 s each on 8 vCPUs (AMD EPYC).", "vibrations by B3LYP-D4 in C-PCM water, in PySCF, 10 runs (23 atoms): 463 to 1,005 s each on 16 vCPUs (AMD EPYC, Intel Xeon).", "def2-TZVPD single points in PySCF, in four functionals in SMD water, and in ωB97M-V also in C-PCM and a vacuum, 18 runs (3 to 23 atoms): 18 to 1,220 s each on 4 vCPUs (AMD EPYC, Intel Xeon).", "relaxed scan of a bond by B3LYP-D4 in C-PCM water, in PySCF (23 atoms): 761 s on 8 vCPUs (Intel Xeon).", "search by a learned potential (OrbMol-v2) plus a model of solvation, 4 runs (3 to 10 atoms): 10 to 257 s each on 4 vCPUs (AMD EPYC).", "relaxation of the lowest candidates by B3LYP-D4 in C-PCM water, in PySCF, 5 runs (3 to 14 atoms): 17 to 152 s each on 4 vCPUs (AMD EPYC).", "vibrations by B3LYP-D4 in C-PCM water, in PySCF, 5 runs (3 to 14 atoms): 7 to 247 s each on 4 vCPUs (AMD EPYC)."]}